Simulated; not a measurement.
{"formula": "CdTe", "space_group": "F-43m", "property": "the optical frequencies, with the atoms that move in each", "method": {"name": "lattice dynamics at Γ, starting from the crystal as relaxed in r²SCAN+D4", "program": "our DFT code", "run_in": "r²SCAN+D4", "as_run": ["Our DFT code calculated the vibrations at Γ from displacements in r²SCAN+D4, for the relaxed crystal."], "in_general": "The harmonic frequencies at the zone centre of the primitive cell are calculated in the ground state's own method and magnetic order, for a metal or an insulator. They leave out the longitudinal shift, anharmonicity and the rest of the zone, so they can't show that a crystal is stable. Against 15 or more crystals' measurements, r²SCAN's and HSE06's highest frequency was typically 2 or 3% off, more if soft. Our DFT code gives the force constants, or VASP the forces on displaced atoms, from which our own scripts take them. The scripts impose the crystal's symmetry and the acoustic sum rule, and find the modes."}, "notes": ["Our DFT code calculated the vibrations at Γ from displacements in r²SCAN+D4, for the relaxed crystal."], "values": {"lowest_optical_vibration_at_Γ_in_cm⁻¹": 139, "highest_vibration_at_Γ_without_the_longitudinal_shift_in_cm⁻¹": 139}, "structure": {"cell": {"a": 6.532}, "sites": [["Cd", "4a", 0, 0, 0], ["Te", "4c", 0.25, 0.25, 0.25]], "relaxed_in": "r²SCAN+D4", "starting_structure": "a measured one from the Crystallography Open Database"}, "notes_on_the_results": {"notes": ["Optical vibrations at Γ in cm⁻¹: 139 (×3). Its kinetic energy is 53% Cd and 47% Te. In a polar crystal these are the transverse frequencies.", "Each element's frequency in cm⁻¹, if one of its atoms moved in every primitive cell, all in step, with the other atoms held, as a root mean square over sites and directions: Cd 101 and Te 95. The root mean square of all the frequencies at Γ, with the three acoustic ones as zero, is 98 cm⁻¹."]}, "run_times": {"this_calculation": ["Our DFT code, r²SCAN+D4 finite-difference Γ-point phonons with their ground state (2 atoms, 7×7×7 k-mesh): 7 s on 4 vCPUs (Intel Xeon)."]}}